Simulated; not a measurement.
{"formula": "YTeAt", "space_group": "Pmmn", "property": "effective masses", "method": {"name": "r²SCAN+rVV10 without spin–orbit coupling or phonons, as the bare bands' conductivity masses, averaged over each edge's carriers at 300 K", "program": "The DFT code and BoltzTraP2 26.3.1", "known_error": "Without spin–orbit coupling, masses in compounds of Tl, Pb, Bi, Po or At can be far off, and in our tests on two lead chalcogenides were about four times the measured ones or more."}, "notes": ["The layers lie in the ab plane.", "A carrier's mass is the harmonic mean over directions.", "The distance to the next band is the least at one k-point, among the states within 0.1 eV of the edge.", "Spin–orbit coupling on its heavy atoms can change the masses markedly.", "Coordinates of k are in the reciprocal axes of the conventional cell.", "The remaining notes are on the crystal's structure and ground state.", "Nearly all the compounds of At from which the hull is built are copies of like elements' compounds, so a missing competing phase is likelier than usual.", "Spin–orbit coupling, left out unless a result names it, is strong in At. In our r²SCAN tests it raised four astatides' formation energies by 0.2 eV per At atom, lowered KAtF₄'s by as much, and narrowed the astatides' gaps by up to 0.9 eV.", "The gap in r²SCAN+rVV10 is typically 20 to 30% too narrow, by our tests.", "With spin–orbit coupling a gap in r²SCAN+rVV10 is usually too narrow, so it needn't be nearer the real one than the gap without."], "values": {"electron_mass_mₑ": 0.74, "electron_masses_by_direction_mₑ": {"along b": 0.55, "along a": 0.69, "along c": 1.3}, "electron_mass_within_layers_mₑ": 0.61, "electron_density_of_states_mass_mₑ": 1.4, "effective_density_of_conduction_states_at_300_K_per_cm3": 4e+19, "conduction_bottom_at": "zone-boundary point k = (0.5, 0, 0)", "distance_to_the_next_conduction_band_eV": 0.0, "hole_mass_mₑ": 0.52, "hole_masses_by_direction_mₑ": {"along a": 0.26, "along b": 0.59, "along c": 3.4}, "hole_mass_within_layers_mₑ": 0.36, "hole_density_of_states_mass_mₑ": 0.74, "effective_density_of_valence_states_at_300_K_per_cm3": 1.6e+19, "valence_top_at": "Γ", "distance_to_the_next_valence_band_eV": 0.02}, "structure": {"origin_choice": 2, "cell": {"a": 4.364, "b": 6.107, "c": 8.859}, "sites": [["Y", "2a", 0.25, 0.25, 0.1295], ["Te", "2b", 0.25, 0.75, 0.115], ["At", "2b", 0.25, 0.75, 0.6179]], "relaxed_in": "r²SCAN+rVV10", "starting_structure": "a guess, made by putting other elements into another crystal's structure, with its cell estimated from like compounds, by learned potentials and a fit to DFT's volumes"}, "ground_state": {"method": "r²SCAN+rVV10", "program": "dft", "energy_above_hull_meV_per_atom": 1, "magnetic_order": "none"}, "notes_on_the_results": {"notes": ["Two bands meet at the conduction bottom, to within 5 meV."]}, "run_times": {"this_property": ["r²SCAN+rVV10 single point with band energies, 2 runs (6 atoms, 36 k-points): 19 s (bands at 48 k-points) and 28 s (bands at 1 k-point) on 4 vCPUs (Intel Xeon).", "r²SCAN+rVV10 single point with band energies, 5 runs (6 atoms, 36 k-points): from 7 s (bands at 247 k-points) to 29 s (bands at 320 k-points) on 16 vCPUs, summing to 80 s.", "BoltzTraP2, band interpolation and Boltzmann transport (6 atoms, 5 bands, 737 irreducible k-points): 18 s on 4 vCPUs (AMD EPYC).", "Together these used 26 vCPU-minutes."]}}